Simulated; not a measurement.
{"formula": "InTi3Te6", "space_group": "P2_1/m", "property": "Bader charges", "method": {"name": "r²SCAN+rVV10, with Bader's analysis of the density", "program": "our DFT code", "known_error": "In our tests on over 100 crystals, our DFT code's and VASP's mean charges of an element differed by 0.01 e in the median, and by about 0.3 e at most, in perchlorates, where our DFT code's match a calculation with all the electrons."}, "notes": ["Sites are numbered by element in the order of the structure's list, and are given only where an element's atoms differ by 0.05 e or more.", "A Bader charge is not an oxidation state: in a salt it's usually smaller, and in an alloy it also counts how the atoms share the space.", "Our own script averages the atoms' charges, and gives any maximum of the density on a bond between two like atoms of a non-metal or metalloid to those atoms.", "Electrons between the atoms, as in an electride, count as an atom's unless the density has a maximum there.", "The values leave out spin–orbit coupling."], "caution": "The crystal's structure or ground state is in some doubt; see the notes after the results.", "structure": {"cell": {"a": 12.128, "b": 3.822, "c": 12.315, "beta": 107.71}, "sites": [["In", "2e", 0.1148, 0.25, 0.3815], ["Ti", "2e", 0.1485, 0.25, 0.0382], ["Ti", "2e", 0.5185, 0.25, 0.6447], ["Ti", "2e", 0.705, 0.25, 0.2719], ["Te", "2e", 0.1275, 0.25, 0.6418], ["Te", "2e", 0.3236, 0.25, 0.2479], ["Te", "2e", 0.4547, 0.25, 0.8387], ["Te", "2e", 0.642, 0.25, 0.474], ["Te", "2e", 0.7572, 0.25, 0.0618], ["Te", "2e", 0.9505, 0.25, 0.8557]], "relaxed_in": "r²SCAN+rVV10", "starting_structure": "a calculated one from the Alexandria database"}, "values": {"mean_charges_e": {"In": 0.6, "Ti": 1.46, "Te": -0.83}, "charges_of_unlike_sites_e": {"Te1": -0.82, "Te2": -0.8, "Te3": -0.76, "Te4": -1.02, "Te5": -0.75, "Te6": -0.83}, "mean_basin_volumes_Å3": {"In": 26.0, "Ti": 11.3, "Te": 35.3}}, "ground_state": {"method": "r²SCAN+rVV10", "program": "our DFT code", "energy_above_hull_meV_per_atom": 88, "magnetic_order": "antiferromagnetic", "kind_of_order_is_decided_in_this_method": false}, "notes_on_the_results": {"notes": ["The remaining notes are on the crystal's structure and ground state.", "The magnetic order is undecided, since the lowest states are too close to rank with confidence. DFT often gives a metal weak moments that the real one lacks, so this one's may not be real."]}, "run_times": {"this_property": ["Our DFT code, r²SCAN+rVV10 single point with Bader charges (40 atoms, 88 k-points, spin-polarised): 13 min on 16 vCPUs (Intel Xeon)."]}}